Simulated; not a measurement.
{"formula": "ZrSn3F10", "space_group": "Cmcm", "property": "relaxed structure and formation energy", "method": {"name": "r²SCAN+rVV10", "program": "dft", "known_error": "On crystals of molecules or chains in our tests, it missed measured formation enthalpies by 0.07 eV per atom and volumes by 3% on average; but in 131 F-rich crystals, r²SCAN+rVV10, mostly without a U, made every volume smaller than the measured one, by 6% on average. Its competing phases and elements may have used any of our builds. Put on one zero, their energies agreed within 0.13 meV per atom in nine of ten, but about one magnetic run in fifty ended in another state."}, "notes": ["The values with spin–orbit coupling rest on a further run, with no atom moved. All the others leave it out.", "The hull is built from a list of measured and predicted phases of these elements, in the same method. Most of those were relaxed by a learned potential and then loosely by DFT, which in a few left the potential's cell as it was.", "In our tests the cohesive energies of 22 transition metals missed by 0.4 eV per atom on average, and a compound carries its elements' errors in proportion.", "A label such as Sn1 counts that element's sites, in the structure's order.", "Our list of phases has no other structure of this formula, so none was compared.", "The gap of a halide in r²SCAN+rVV10 is typically 25 to 35% too narrow, by our tests."], "caution": "Some of these results are doubtful; see the notes after them.", "values": {"formation_energy_eV_per_atom": -2.97, "energy_above_hull_meV_per_atom": 64, "cohesive_energy_eV_per_atom": 4.77, "band_gap_eV": 4.11, "gap_is_direct": false, "least_direct_gap_eV": 4.16, "density_g_per_cm3": 5.31, "volume_Å3_per_atom": 14.23, "magnetic_order": "none", "formation_energy_with_spin_orbit_eV_per_atom": -2.962, "band_gap_with_spin_orbit_eV": 4.08, "least_direct_gap_with_spin_orbit_eV": 4.13, "dimensions_of_bonding": 1, "is_polar": false, "nearest_neighbours_Å": {"Zr–F": 2.0, "Sn–F": 2.28}, "neighbours": {"Zr": "8 F (2 at 2.00, 2 at 2.15 and 4 at 2.16 Å) [ZrF₈ square antiprism]", "Sn1": "8 F (4 at 2.35 and 4 at 2.79 Å)", "Sn2": "7 F (3 at 2.28 to 2.31 and 4 at 2.70 to 2.72 Å) [2 more F at 3.00 Å]", "F1": "4 Sn (2 at 2.28 and 2 at 2.79 Å, the nearest two 109° apart)", "F2": "1 Zr at 2.00 Å and 2 Sn at 2.70 Å", "F3": "1 Zr at 2.15 Å and 1 Sn at 2.31 Å (Zr–F–Sn 138°)", "F4": "1 Zr at 2.16 Å and 2 Sn at 2.35 and 2.72 Å"}, "shortest_distances_of_other_pairs_Å": {"Sn–Sn": 3.7, "Zr–Sn": 3.74}, "lowest_mixture_of_other_formulas": [{"formula": "ZrSnF6", "space_group": "P2/c", "share_of_atoms": 0.571, "formation_energy_eV_per_atom": -3.475}, {"formula": "SnF2", "space_group": "Pbcn", "share_of_atoms": 0.429, "formation_energy_eV_per_atom": -2.446, "structure_is_from": "our own calculations"}], "energy_above_that_mixture_meV_per_atom": 64}, "structure": {"cell": {"a": 10.887, "b": 12.456, "c": 5.874}, "sites": [["Zr", "4c", 0, 0.1825, 0.25], ["Sn", "4c", 0, 0.6318, 0.25], ["Sn", "8g", 0.221, 0.9096, 0.25], ["F", "8e", 0.3431, 0, 0], ["F", "8f", 0, 0.1005, 0.5434], ["F", "8g", 0.1654, 0.0882, 0.25], ["F", "16h", 0.1147, 0.2803, 0.0324]], "relaxed_in": "r²SCAN+rVV10", "before_relaxation": {"source": "a guess, made by putting other elements into another crystal's structure, and relaxing or resizing it with learned potentials", "space_group": "Cmcm", "cell": {"a": 10.596, "b": 12.63, "c": 5.957}, "sites": [["Zr", "4c", 0, 0.1821, 0.25], ["Sn", "4c", 0, 0.6329, 0.25], ["Sn", "8g", 0.2228, 0.9099, 0.25], ["F", "8e", 0.3532, 0, 0], ["F", "8f", 0, 0.1017, 0.5439], ["F", "8g", 0.1686, 0.0879, 0.25], ["F", "16h", 0.1182, 0.2778, 0.037]]}}, "notes_on_the_results": {"notes": ["A learned potential took the relaxation's first steps, and DFT finished it. Its relaxation looked for no distortion of lower symmetry, except any that an order of spins or orbitals brings. A separate calculation of its harmonic phonons, in the same method, gave an imaginary mode. That may mean that the crystal would distort at 0 K. These values are for the structure as given.", "Through its 8 F, Zr shares edges with 4 Sn, and corners with 6 Sn. Through its 8 F, Sn1 shares edges with 2 Zr and 8 Sn. Through its 7 F, Sn2 shares edges with 1 Zr and 4 Sn, and corners with 3 Zr and 2 Sn.", "The strongest bonds, judged by their lengths, form chains, and the shortest contact between those is Sn–F at 2.72 Å.", "The formation energy is relative to ω-Zr (lower in r²SCAN+rVV10 than its usual form), grey Sn and F₂ molecules.", "The SnF₂ in the mixture lies 5 meV per atom below a measured form, which is in space group C2/c (COD 1523455).", "No moments survive from a start with parallel spins.", "The band gap is indirect, from the zone-boundary point k = (0, 1, 0) to Γ. The least direct gap lies at a point near k = (0, 0.33, 0). Here k is in the reciprocal axes of the conventional cell."]}, "run_times": {"relaxation_and_ground_state": ["The learned potential PET-MAD, first guess at the structure, which DFT may not use (28 atoms): 11 s on 4 vCPUs (AMD EPYC).", "r²SCAN+rVV10 single point (28 atoms, 24 k-points, spin-polarised): 9 s on 16 vCPUs (AMD EPYC).", "r²SCAN+rVV10 single point (28 atoms, 16 k-points): 12 s on 4 vCPUs (AMD EPYC).", "r²SCAN+rVV10 relaxation, 2 runs (28 atoms): 9 s (120 k-points, 2 steps) and 19 s (24 k-points, 10 steps) on 16 vCPUs (AMD EPYC).", "r²SCAN+rVV10 single point with band energies, 4 runs (28 atoms, 32 k-points): from 8 s to 11 s (both of those: bands at 11 k-points) on 16 vCPUs (AMD EPYC), summing to 38 s.", "r²SCAN+rVV10+SOC single point with band energies (28 atoms, 16 k-points, bands at 13 k-points): 20 s on 16 vCPUs (AMD EPYC).", "Together these used 27 vCPU-minutes."]}}